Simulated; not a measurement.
{"formula": "RbInHfCl6", "space_group": "P-31c", "property": "orbital make-up of the electronic states", "method": {"name": "r²SCAN+rVV10, with Löwdin's projections of the states", "program": "our DFT code", "known_error": "In our tests on 61 crystals, our DFT code and VASP agreed within 0.05 eV on a centre and 1 point on a share nine times in ten, but another choice of orbitals often changes a share by 10 to 60% of itself, and typically moves a centre by 0.1 eV, or by 0.3 for an early metal's d and 0.7 for a metal's p."}, "notes": ["Our DFT code projects the states on free atoms' orbitals, made orthogonal by Löwdin's method, and our own script averages over energy, so counts and shares are approximate.", "A shell's centre is the mean energy of the middle 80% of its filled states, over all its element's atoms, and its marks are the means around their 10% and 90% points. Its count includes its share of the bonds, so a formally empty shell has one too.", "Energies are from the valence-band top, and states are counted down to −17 eV. A shell may have gaps between its marks, so its centre is a mean and needn't be a level. Weight in a distant band can pull a mark far out, and the centre too.", "The shares of the highest filled and the lowest empty state are means over any states that are degenerate with them. Those within 0.3 eV can differ, since a flatter band nearby can outweigh that state.", "The rest of the states lies in shells that aren't named, such as most elements' outer s, or in no orbital, as between the atoms. Most metals' empty p shells aren't projected on, so their neighbours' counts and shares take in part of that weight.", "These states are calculated without spin–orbit coupling, which would split Hf 5d, In 5p and Rb 4p.", "The remaining notes are on the crystal's structure and ground state.", "The gap of a halide in r²SCAN+rVV10 is typically 25 to 35% too narrow, by our tests."], "values": {"filled_shells": {"Rb 4p": {"electrons_per_atom": 6.0, "centre_eV": -9.66, "lower_mark_eV": -9.7, "upper_mark_eV": -9.6}, "In 5s": {"electrons_per_atom": 1.9, "centre_eV": -1.86, "lower_mark_eV": -4.6, "upper_mark_eV": -0.3}, "In 5p": {"electrons_per_atom": 0.7, "centre_eV": null, "lower_mark_eV": null, "upper_mark_eV": -2.0}, "Hf 5d": {"electrons_per_atom": 2.4, "centre_eV": null, "lower_mark_eV": null, "upper_mark_eV": -2.7}, "Cl 3p": {"electrons_per_atom": 5.5, "centre_eV": -2.56, "lower_mark_eV": -4.0, "upper_mark_eV": -1.4}}, "shares_within_0.3_eV_of_the_valence_band_top_percent": {"In 5s": 50, "Cl 3p": 46, "Hf 5d": 1, "the rest": 3}, "shares_within_0.3_eV_of_the_conduction_band_bottom_percent": {"Hf 5d": 51, "In 5p": 35, "Cl 3p": 8, "the rest": 6}, "shares_of_the_highest_filled_state_percent": {"In 5s": 49, "Cl 3p": 49, "the rest": 1}, "shares_of_the_lowest_empty_state_percent": {"Hf 5d": 43, "In 5p": 40, "Cl 3p": 4, "the rest": 13}}, "structure": {"cell": {"a": 7.769, "c": 10.79}, "sites": [["Rb", "2c", "1/3", "2/3", 0.25], ["In", "2b", 0, 0, 0], ["Hf", "2d", "2/3", "1/3", 0.25], ["Cl", "12i", 0.0786, 0.4038, 0.6195]], "relaxed_in": "r²SCAN+rVV10", "starting_structure": "a calculated one from the Alexandria database"}, "ground_state": {"method": "r²SCAN+rVV10", "program": "our DFT code", "energy_above_hull_meV_per_atom": 71, "magnetic_order": "none"}, "notes_on_the_results": {"notes": ["Part of In 5p lies far down, among the s bands, which pull its lower mark down to −14.8 eV, and can pull its centre too, which comes out at −5.50 eV, so neither is given as a value.", "Part of Hf 5d lies far down, among the s bands, which pull its lower mark down to −14.8 eV, and can pull its centre too, which comes out at −4.64 eV, so neither is given as a value.", "The highest energy at which Rb 4p holds most of the states is −9.63 eV, and the next band begins 4.60 eV above that."]}, "run_times": {"this_property": ["Our DFT code, r²SCAN+rVV10 single point with density of states (18 atoms, 48 k-points, 486-point k-mesh for the density of states): 38 s on 16 vCPUs (Intel Xeon)."]}}